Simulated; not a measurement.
{"material": "amorphous Sc₀.₆Ga₀.₄O₁.₅ on monolayer WSe₂", "family": "amorphous insulators on monolayer channels", "design": {"channel": "WSe2", "host": "Sc", "guest": "Ga", "share": 0.4, "nitrogen": 0}, "what": "one periodic stack of amorphous Sc₀.₆Ga₀.₄O₁.₅ and monolayer WSe₂, with two interfaces", "formula": "Ga21Sc31W12H8O82Se24", "method": "A stack is periodic, with one perfect trigonal prismatic sheet of 12 formula units between the two faces of a film of the insulator. The film was melted and quenched alone by the learned potential PET-MAD, with every mass set to 25 u, and four hydrogens on each face, which extra anions balance (two H₂O in an oxide). Restraints kept it within 21 Å, the anions apart, and each hydrogen on an anion near its face. That potential, with D3's dispersion, laid the sheet on the film and set the stack's height. Then r²SCAN+rVV10 relaxed its atoms for up to about eight steps at Γ, and r²SCAN at one other k-point lined up the sheet and the film's middle by the potentials at their atoms. The insulator's edges are medians over 6 cells of the glass alone, which PET-MAD quenched and r²SCAN relaxed. They are from PBE0 with 1/ε∞ of exact exchange, in one snapshot of PET-MAD's zero-point and 300 K vibrations. The sheet is cut from the 2H crystal, as r²SCAN+rVV10 relaxes that. Its edges are the free sheet's in HSE06, each moved as spin–orbit coupling moves r²SCAN's. The code is our DFT code, but for the crystal, the spin–orbit shifts and the glass's ε∞, which are VASP's.", "check_against_measurements": {"summary": "This method failed its check, against 20 barriers for holes by photoemission on MoS₂ and WS₂ of one or more layers. A change of insulator was 1.31 eV off (root mean square), where 0.5 was allowed and predicting no change gives 1.28. The values were 1.0 eV off, and the worst, one each of TiO₂ and ZnO, 2.5 eV. Three changes of channel on silica were 0.95 eV off, against 0.57. Six conduction edges by internal photoemission were from 0.4 eV too low to 1.4 eV too high. These figures are from before hydrogen was tethered to the anions in the melt. The channel's gap, which the barrier for electrons subtracts, is unchecked, as are the density, the permittivity and the bonds.", "properties": {}}, "caveats": ["The barriers rest on the dipoles of the film's faces, which the potential and the assumed amount of hydrogen set, and the standard errors leave that out. The potential feels no long-range field, and nothing keeps a film unpolarised. So a stack's barriers are for the film's middle, between faces whose own can differ by 2 eV. An insulator that is grown on a sheet may meet it quite differently, and its screening of the sheet's gap isn't included.", "A stack has a gap if r²SCAN gives it over 0.3 eV at its one k-point. The others are averaged in, and the mean is unsound if they are the majority.", "By our own rule, a cell is partly crystallised if its cations' strongest Bragg peak is over half a perfect crystal's. Glassy ones have 0.15 to 0.4 of it, and some lie between.", "The hybrid's gaps of these glasses can miss those of real films by about 2 eV either way. Silica's is 9.9 eV against a measured 8.9 (Afanas'ev and Stesmans, 2000).", "The quick quench leaves defects in some films, such as molecules of water, or silicon with under four anions."], "this_stack": {"electron_barrier_ev": 0.89, "hole_barrier_ev": 2.769, "r2scan_gap_at_one_k_point_ev": 2.23}, "mean_of_all_stacks": {"electron_barrier_ev": 1.123, "hole_barrier_ev": 2.538, "percent_with_a_gap": 100.0}, "partly_crystallised": false, "strongest_bragg_peak_of_the_cations": 0.191, "closest_pair_across_without_hydrogen": {"atoms": "Se–O", "angstrom": 2.96}, "hydrogens_on_no_anion": 0, "oxygens_with_two_or_more_hydrogens": 0, "quench_ps": 15.0, "structure_from_learned_potential": {"lattice_angstrom": [[11.424, 0.0, 0.0], [-5.712, 9.894, 0.0], [0.0, 0.0, 23.958]], "sites_fractional": [["W", 0.1715, 0.6506, 0.0649], ["Se", 0.8345, 0.3157, 0.9945], ["Se", 0.8355, 0.3159, 0.1334], ["W", 0.3362, 0.9824, 0.0646], ["Se", 0.0048, 0.649, 0.9959], ["Se", 0.0028, 0.6514, 0.1324], ["W", 0.168, 0.1485, 0.0634], ["Se", 0.8356, 0.8166, 0.9947], ["Se", 0.8363, 0.8168, 0.1331], ["W", 0.336, 0.4824, 0.0643], ["Se", 0.002, 0.1496, 0.9942], ["Se", 0.0012, 0.1493, 0.1323], ["W", 0.5022, 0.8167, 0.0646], ["Se", 0.1698, 0.4832, 0.995], ["Se", 0.1684, 0.4808, 0.1339], ["W", 0.503, 0.3157, 0.064], ["Se", 0.1707, 0.983, 0.9944], ["Se", 0.169, 0.9836, 0.1334], ["W", 0.6696, 0.6493, 0.0641], ["Se", 0.3358, 0.3159, 0.9947], ["Se", 0.3348, 0.3138, 0.1327], ["W", 0.8347, 0.9833, 0.0638], ["Se", 0.5025, 0.6494, 0.995], ["Se", 0.5035, 0.6498, 0.1333], ["W", 0.6684, 0.1488, 0.0644], ["Se", 0.3363, 0.8162, 0.995], ["Se", 0.3365, 0.8171, 0.1346], ["W", 0.8351, 0.4822, 0.0641], ["Se", 0.5025, 0.1489, 0.9951], ["Se", 0.5024, 0.1498, 0.1341], ["W", 0.0037, 0.818, 0.0638], ["Se", 0.6692, 0.4825, 0.9946], ["Se", 0.6693, 0.4827, 0.1335], ["W", 0.0012, 0.3155, 0.0637], ["Se", 0.6681, 0.9828, 0.9944], ["Se", 0.6691, 0.9829, 0.134], ["O", 0.9474, 0.2115, 0.2778], ["O", 0.8739, 0.8826, 0.8335], ["O", 0.1433, 0.4357, 0.5397], ["O", 0.7738, 0.8312, 0.5717], ["O", 0.0843, 0.3857, 0.7613], ["O", 0.4956, 0.8262, 0.3954], ["O", 0.2658, 0.7978, 0.6202], ["Sc", 0.6969, 0.7085, 0.5001], ["Ga", 0.232, 0.6255, 0.5889], ["O", 0.1819, 0.2922, 0.3317], ["Sc", 0.7628, 0.7394, 0.3308], ["O", 0.5536, 0.0419, 0.6801], ["Sc", 0.9392, 0.445, 0.7606], ["Sc", 0.5844, 0.8351, 0.5827], ["Ga", 0.4705, 0.6544, 0.3984], ["Sc", 0.4439, 0.5309, 0.6244], ["O", 0.5299, 0.3672, 0.4972], ["O", 0.7375, 0.0871, 0.3993], ["O", 0.7997, 0.359, 0.5657], ["O", 0.0372, 0.8251, 0.4922], ["Sc", 0.1502, 0.3348, 0.258], ["O", 0.1479, 0.1207, 0.8812], ["Ga", 0.4743, 0.1882, 0.4955], ["O", 0.9515, 0.2951, 0.6402], ["O", 0.1117, 0.8558, 0.8242], ["O", 0.4078, 0.3995, 0.3662], ["Sc", 0.6256, 0.9609, 0.3413], ["O", 0.7779, 0.3054, 0.329], ["Sc", 0.2283, 0.5883, 0.7419], ["O", 0.5338, 0.0697, 0.3337], ["O", 0.3286, 0.0873, 0.7629], ["O", 0.7771, 0.5363, 0.6398], ["Ga", 0.1026, 0.7455, 0.6565], ["Ga", 0.2579, 0.1679, 0.5764], ["O", 0.8808, 0.1941, 0.5142], ["Sc", 0.081, 0.0122, 0.6731], ["O", 0.7693, 0.9189, 0.3114], ["O", 0.0055, 0.3311, 0.4039], ["O", 0.6889, 0.5882, 0.2759], ["Sc", 0.248, 0.1877, 0.3858], ["Sc", 0.9069, 0.1363, 0.4376], ["O", 0.9781, 0.8747, 0.3299], ["O", 0.3144, 0.3509, 0.5741], ["O", 0.2349, 0.3091, 0.45], ["O", 0.8997, 0.9781, 0.4803], ["O", 0.2672, 0.0777, 0.3115], ["Sc", 0.6889, 0.4774, 0.7212], ["Ga", 0.1867, 0.3916, 0.3929], ["Sc", 0.9031, 0.4493, 0.6356], ["O", 0.1789, 0.9779, 0.4088], ["Ga", 0.0559, 0.6206, 0.3004], ["O", 0.8591, 0.1159, 0.7377], ["Sc", 0.5195, 0.952, 0.7564], ["O", 0.5031, 0.4119, 0.6637], ["O", 0.5114, 0.5712, 0.4564], ["O", 0.0503, 0.5801, 0.6926], ["O", 0.0453, 0.5878, 0.5728], ["O", 0.3894, 0.5758, 0.7522], ["O", 0.5358, 0.325, 0.2841], ["Sc", 0.503, 0.9073, 0.4717], ["O", 0.803, 0.5904, 0.5149], ["O", 0.0863, 0.5922, 0.808], ["Sc", 0.9713, 0.9027, 0.4244], ["Ga", 0.4505, 0.1647, 0.3206], ["Ga", 0.0629, 0.9889, 0.8319], ["Sc", 0.3216, 0.4655, 0.5062], ["Sc", 0.8264, 0.9204, 0.7533], ["Sc", 0.9696, 0.0535, 0.3061], ["Sc", 0.96, 0.412, 0.5056], ["O", 0.6134, 0.8326, 0.499], ["O", 0.7926, 0.7245, 0.4182], ["Ga", 0.9727, 0.6949, 0.5461], ["Ga", 0.4822, 0.1889, 0.8103], ["O", 0.3219, 0.8083, 0.7533], ["Sc", 0.7697, 0.1572, 0.6766], ["Sc", 0.6527, 0.4317, 0.5701], ["Sc", 0.8897, 0.031, 0.5586], ["O", 0.8003, 0.3622, 0.4539], ["O", 0.1011, 0.4827, 0.3021], ["O", 0.7835, 0.3388, 0.7029], ["Sc", 0.8491, 0.5548, 0.4276], ["O", 0.5993, 0.5797, 0.5712], ["O", 0.5749, 0.1103, 0.4724], ["O", 0.3665, 0.4624, 0.2498], ["O", 0.0362, 0.5826, 0.4555], ["Ga", 0.9813, 0.6671, 0.8251], ["O", 0.5644, 0.0908, 0.8103], ["Sc", 0.1293, 0.3294, 0.6162], ["Ga", 0.0504, 0.2201, 0.7422], ["O", 0.8408, 0.5454, 0.7784], ["Ga", 0.5573, 0.6899, 0.7309], ["Ga", 0.944, 0.329, 0.3296], ["O", 0.1804, 0.2391, 0.6883], ["O", 0.297, 0.8237, 0.4701], ["Sc", 0.3722, 0.2525, 0.7069], ["O", 0.5524, 0.6554, 0.3346], ["O", 0.6725, 0.4384, 0.3855], ["O", 0.5298, 0.3345, 0.7632], ["O", 0.9103, 0.518, 0.245], ["O", 0.1152, 0.869, 0.7078], ["O", 0.6294, 0.8604, 0.7619], ["Ga", 0.1976, 0.68, 0.4205], ["O", 0.7095, 0.671, 0.7257], ["Ga", 0.2325, 0.9015, 0.7656], ["O", 0.3922, 0.6455, 0.5583], ["Sc", 0.7464, 0.4546, 0.3003], ["O", 0.0771, 0.1122, 0.5918], ["O", 0.5388, 0.2021, 0.5744], ["O", 0.9891, 0.7848, 0.6129], ["Sc", 0.6925, 0.1582, 0.5466], ["Ga", 0.2146, 0.9241, 0.4756], ["Ga", 0.1536, 0.8942, 0.3313], ["O", 0.5024, 0.9513, 0.5589], ["O", 0.0228, 0.0874, 0.3875], ["O", 0.1173, 0.1381, 0.2421], ["O", 0.8763, 0.6695, 0.8823], ["Ga", 0.5035, 0.4791, 0.2996], ["O", 0.2815, 0.5707, 0.4175], ["O", 0.2951, 0.0796, 0.5191], ["Sc", 0.6679, 0.233, 0.3998], ["O", 0.8828, 0.9139, 0.6751], ["O", 0.5662, 0.7232, 0.653], ["O", 0.0471, 0.0562, 0.762], ["O", 0.1272, 0.7908, 0.261], ["O", 0.9131, 0.5979, 0.3465], ["Ga", 0.5214, 0.4135, 0.4232], ["Sc", 0.4223, 0.0119, 0.6189], ["O", 0.2456, 0.5203, 0.6489], ["O", 0.4264, 0.2242, 0.8765], ["O", 0.1895, 0.7539, 0.3539], ["O", 0.4436, 0.2055, 0.4084], ["Sc", 0.7762, 0.7249, 0.6388], ["O", 0.2974, 0.1021, 0.6408], ["O", 0.7401, 0.0464, 0.6025], ["H", 0.0613, 0.7901, 0.2357], ["H", 0.9236, 0.4588, 0.2206], ["H", 0.4081, 0.5286, 0.2203], ["H", 0.192, 0.125, 0.2535], ["H", 0.9317, 0.7162, 0.914], ["H", 0.4587, 0.3198, 0.8779], ["H", 0.8463, 0.7975, 0.8537], ["H", 0.2455, 0.1545, 0.8802]]}, "structure_after_r2scan": {"lattice_angstrom": [[11.424, 0.0, 0.0], [-5.712, 9.894, 0.0], [0.0, 0.0, 23.958]], "sites_fractional": [["W", 0.1719, 0.6425, 0.0643], ["Se", 0.835, 0.3084, 0.9935], ["Se", 0.8356, 0.3086, 0.1329], ["W", 0.3358, 0.975, 0.0639], ["Se", 0.0058, 0.6419, 0.995], ["Se", 0.0036, 0.6442, 0.132], ["W", 0.1685, 0.1415, 0.0628], ["Se", 0.8351, 0.8092, 0.994], ["Se", 0.8367, 0.8095, 0.1333], ["W", 0.3359, 0.474, 0.064], ["Se", 0.0015, 0.1419, 0.993], ["Se", 0.0011, 0.1418, 0.1319], ["W", 0.5027, 0.8095, 0.0639], ["Se", 0.1705, 0.4756, 0.9942], ["Se", 0.1684, 0.4727, 0.1342], ["W", 0.5034, 0.3088, 0.0634], ["Se", 0.1706, 0.9759, 0.9932], ["Se", 0.1692, 0.9766, 0.1333], ["W", 0.6702, 0.6411, 0.0638], ["Se", 0.3362, 0.309, 0.9937], ["Se", 0.3354, 0.3058, 0.1328], ["W", 0.8347, 0.9755, 0.0632], ["Se", 0.5027, 0.6415, 0.9945], ["Se", 0.504, 0.6425, 0.1329], ["W", 0.6688, 0.1413, 0.0637], ["Se", 0.3363, 0.8087, 0.994], ["Se", 0.337, 0.8097, 0.1342], ["W", 0.8353, 0.4753, 0.0634], ["Se", 0.5026, 0.1413, 0.9939], ["Se", 0.5026, 0.1421, 0.1335], ["W", 0.0037, 0.8107, 0.0631], ["Se", 0.6692, 0.4752, 0.9933], ["Se", 0.6696, 0.4746, 0.1338], ["W", 0.0019, 0.3085, 0.063], ["Se", 0.6682, 0.9752, 0.9935], ["Se", 0.6694, 0.9756, 0.1338], ["O", 0.9476, 0.2143, 0.2797], ["O", 0.8765, 0.8861, 0.8343], ["O", 0.145, 0.4378, 0.5395], ["O", 0.7736, 0.8323, 0.5722], ["O", 0.0844, 0.3888, 0.76], ["O", 0.494, 0.8269, 0.3957], ["O", 0.2656, 0.7998, 0.62], ["Sc", 0.6968, 0.7107, 0.5], ["Ga", 0.2318, 0.6282, 0.5881], ["O", 0.1815, 0.2966, 0.3337], ["Sc", 0.7627, 0.7403, 0.3306], ["O", 0.5543, 0.043, 0.6802], ["Sc", 0.9391, 0.4465, 0.7605], ["Sc", 0.5857, 0.8385, 0.583], ["Ga", 0.4692, 0.6556, 0.398], ["Sc", 0.4433, 0.5343, 0.6257], ["O", 0.5276, 0.3692, 0.4974], ["O", 0.7324, 0.0856, 0.401], ["O", 0.7985, 0.3608, 0.5653], ["O", 0.0357, 0.8239, 0.4909], ["Sc", 0.1509, 0.3388, 0.2598], ["O", 0.151, 0.1265, 0.8804], ["Ga", 0.4721, 0.19, 0.496], ["O", 0.9505, 0.2963, 0.6387], ["O", 0.1117, 0.858, 0.8235], ["O", 0.4079, 0.4013, 0.3666], ["Sc", 0.624, 0.962, 0.3413], ["O", 0.7769, 0.306, 0.3303], ["Sc", 0.2284, 0.5896, 0.7398], ["O", 0.5328, 0.0714, 0.3344], ["O", 0.3273, 0.0887, 0.7629], ["O", 0.7755, 0.5376, 0.6398], ["Ga", 0.1021, 0.747, 0.6561], ["Ga", 0.2587, 0.1705, 0.5769], ["O", 0.8791, 0.1947, 0.5144], ["Sc", 0.0828, 0.0162, 0.674], ["O", 0.7684, 0.9202, 0.3127], ["O", 0.0036, 0.3319, 0.4058], ["O", 0.6882, 0.5881, 0.2763], ["Sc", 0.2469, 0.1904, 0.3861], ["Sc", 0.9036, 0.1347, 0.4377], ["O", 0.978, 0.8767, 0.3298], ["O", 0.3148, 0.3531, 0.5753], ["O", 0.2354, 0.3111, 0.4509], ["O", 0.901, 0.9791, 0.4809], ["O", 0.2659, 0.0795, 0.3118], ["Sc", 0.6894, 0.4793, 0.7213], ["Ga", 0.1849, 0.394, 0.395], ["Sc", 0.9021, 0.4508, 0.6352], ["O", 0.1791, 0.9814, 0.4089], ["Ga", 0.0554, 0.6223, 0.3008], ["O", 0.861, 0.1187, 0.7376], ["Sc", 0.5194, 0.9525, 0.7565], ["O", 0.5024, 0.4165, 0.6651], ["O", 0.512, 0.5747, 0.4563], ["O", 0.0496, 0.5816, 0.6917], ["O", 0.0448, 0.5883, 0.5724], ["O", 0.3901, 0.5771, 0.7491], ["O", 0.5347, 0.3257, 0.2852], ["Sc", 0.5036, 0.9104, 0.4717], ["O", 0.8018, 0.592, 0.5152], ["O", 0.0876, 0.5962, 0.8062], ["Sc", 0.971, 0.9046, 0.4239], ["Ga", 0.4487, 0.1651, 0.3211], ["Ga", 0.0658, 0.9926, 0.8321], ["Sc", 0.3261, 0.4687, 0.5069], ["Sc", 0.828, 0.9226, 0.7539], ["Sc", 0.9676, 0.054, 0.3053], ["Sc", 0.9598, 0.4119, 0.5048], ["O", 0.6159, 0.8377, 0.4994], ["O", 0.7926, 0.7265, 0.4182], ["Ga", 0.9725, 0.6955, 0.5454], ["Ga", 0.4809, 0.1895, 0.8103], ["O", 0.3224, 0.8105, 0.7517], ["Sc", 0.77, 0.1584, 0.6765], ["Sc", 0.6518, 0.4343, 0.5698], ["Sc", 0.8899, 0.0324, 0.559], ["O", 0.7989, 0.364, 0.4541], ["O", 0.1009, 0.4847, 0.3042], ["O", 0.7845, 0.3407, 0.7027], ["Sc", 0.8489, 0.5572, 0.4276], ["O", 0.5961, 0.5806, 0.5709], ["O", 0.5728, 0.1128, 0.4731], ["O", 0.3657, 0.4621, 0.2503], ["O", 0.0358, 0.5838, 0.4557], ["Ga", 0.9819, 0.6694, 0.8249], ["O", 0.5628, 0.0911, 0.81], ["Sc", 0.1294, 0.3321, 0.6156], ["Ga", 0.0514, 0.2228, 0.7427], ["O", 0.8418, 0.5475, 0.778], ["Ga", 0.5598, 0.6926, 0.731], ["Ga", 0.9433, 0.3309, 0.3313], ["O", 0.181, 0.2428, 0.6888], ["O", 0.2969, 0.826, 0.4706], ["Sc", 0.3724, 0.2557, 0.7074], ["O", 0.5521, 0.6565, 0.3348], ["O", 0.6725, 0.4411, 0.3857], ["O", 0.531, 0.3345, 0.7627], ["O", 0.9112, 0.517, 0.2455], ["O", 0.1161, 0.8715, 0.7071], ["O", 0.6312, 0.8627, 0.7618], ["Ga", 0.1977, 0.6823, 0.421], ["O", 0.712, 0.6744, 0.7258], ["Ga", 0.2324, 0.9028, 0.7652], ["O", 0.3927, 0.6484, 0.5585], ["Sc", 0.7457, 0.4544, 0.2999], ["O", 0.078, 0.1147, 0.5926], ["O", 0.5372, 0.2042, 0.5747], ["O", 0.9883, 0.7849, 0.6122], ["Sc", 0.6924, 0.1602, 0.5468], ["Ga", 0.2136, 0.9258, 0.4755], ["Ga", 0.1532, 0.8962, 0.3311], ["O", 0.5031, 0.9543, 0.5592], ["O", 0.0207, 0.0887, 0.3871], ["O", 0.1185, 0.1445, 0.2422], ["O", 0.8761, 0.6695, 0.8819], ["Ga", 0.5033, 0.4802, 0.3], ["O", 0.2812, 0.5731, 0.419], ["O", 0.2933, 0.0802, 0.5197], ["Sc", 0.6652, 0.234, 0.4005], ["O", 0.885, 0.9166, 0.6756], ["O", 0.5686, 0.7267, 0.6533], ["O", 0.0483, 0.0588, 0.7619], ["O", 0.1277, 0.7921, 0.2614], ["O", 0.9116, 0.5995, 0.3464], ["Ga", 0.5213, 0.4151, 0.4232], ["Sc", 0.4219, 0.0132, 0.6193], ["O", 0.2444, 0.5234, 0.6485], ["O", 0.4281, 0.2278, 0.8766], ["O", 0.1871, 0.7557, 0.3549], ["O", 0.4424, 0.2073, 0.409], ["Sc", 0.7783, 0.7279, 0.6391], ["O", 0.2985, 0.1054, 0.6413], ["O", 0.7399, 0.0475, 0.6026], ["H", 0.0649, 0.7923, 0.2345], ["H", 0.9238, 0.4554, 0.2223], ["H", 0.4071, 0.5277, 0.2206], ["H", 0.1926, 0.1295, 0.2524], ["H", 0.9303, 0.7139, 0.9143], ["H", 0.4594, 0.3233, 0.8781], ["H", 0.8487, 0.8008, 0.8545], ["H", 0.2488, 0.1599, 0.8803]]}, "definitions": "The barrier for holes is the channel's valence edge less the insulator's, and that for electrons is the insulator's conduction edge less the channel's. By our own rule, the glass's valence edge passes over one filled level for every 20 anions, which in oxides usually puts it 0.2 to 0.7 eV under the highest, and with nitrogen can put it further. Its conduction edge passes over up to as many empty levels that are spread over fewer than ten atoms.", "run_times": ["r²SCAN and HSE06 on the channel in our DFT code, 2 runs (3 to 12 atoms): 24 to 45 s each on 16 vCPUs (AMD EPYC, Intel Xeon).", "melt, quench and vibrations of the glass with PET-MAD, 6 runs (115 atoms): 1,354 to 2,599 s each on 4 vCPUs (AMD EPYC, Intel Xeon).", "r²SCAN relaxation of the glass in our DFT code, 6 runs (115 atoms): 100 to 635 s each on 16 vCPUs (AMD EPYC, Intel Xeon).", "levels of the glass in our DFT code, once with HSE06 and twice with dielectric-dependent PBE0, 6 runs (115 atoms): 388 to 642 s each on 16 vCPUs (AMD EPYC).", "melt and quench of the film with PET-MAD, 16 runs (142 atoms): 1,538 to 1,865 s each on 4 vCPUs (AMD EPYC, Intel Xeon).", "relaxation of the sheet on the film with PET-MAD and D3, 16 runs (178 atoms): 248 to 851 s each on 4 vCPUs (AMD EPYC, Intel Xeon).", "r²SCAN+rVV10 relaxation of the stack in our DFT code, 16 runs (178 atoms): 82 to 169 s each on 16 vCPUs (AMD EPYC, Intel Xeon)."]}